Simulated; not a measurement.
{"formula": "BiHgN", "space_group": "C2/m", "property": "a calculation that gave no result", "of": {"calculation": "the phonons' Boltzmann equation", "settings": {"functional": "r2SCAN", "temperature": 300, "grain": 100}}, "method": {"name": "the phonons' Boltzmann equation, for the crystal as relaxed in r²SCAN+rVV10", "program": "dft"}, "caution": "Some of these results are doubtful; see the notes after them.", "structure": {"cell": {"a": 8.692, "b": 5.027, "c": 8.967, "beta": 108.29}, "sites": [["Bi", "4i", 0.0618, 0, 0.1754], ["Hg", "4i", 0.2713, 0, 0.8219], ["N", "4i", 0.4382, 0, 0.5036]], "relaxed_in": "r²SCAN+rVV10", "starting_structure": "a calculated one from the Open Quantum Materials Database"}, "ground_state": {"method": "r²SCAN+rVV10", "program": "dft", "energy_above_hull_meV_per_atom": 152, "magnetic_order": "none"}, "notes_on_the_results": {"notes": ["The conductivity isn't settled, since the fitted force constants miss the harmonic forces by 17.8%, where the limit is 5%. That is a failure of the fit, which in a magnet or a metal can come of the electrons changing their state as the atoms move.", "The remaining notes are on the crystal's structure and ground state.", "The crystal's relaxation began in space group P-1 with 6 atoms in the primitive cell, and ended within 0.03 Å of the higher symmetry of space group C2/m.", "The ground state's bands, in r²SCAN+rVV10, touch or overlap only slightly, and that functional can close a real gap.", "Spin–orbit coupling takes the ground state's density of states at the Fermi level from 0.04 to 0.13 per eV per atom."]}, "run_times": {"this_calculation": ["Drawing of randomly displaced supercells: 1 s on 4 vCPUs (AMD EPYC).", "r²SCAN+rVV10 single point, 248 runs: from 7 s (18 atoms, 3×3×3 k-mesh) to 42 s (30 atoms, 48 k-points) on 16 vCPUs, summing to 72 min.", "phono3py, harmonic phonons, after a fit of force constants to given forces (6 atoms, 1,890 q-points): 45 s on 16 vCPUs (AMD EPYC).", "Together these used 19 vCPU-hours."]}}